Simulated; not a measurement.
{"material": "amorphous HfO₂", "defect": "interstitial O", "method": "These results are calculated by density functional theory, in the hybrid HSE06 unless a key names another functional. The film is modelled by 6 periodic cells, with no surface, which were chosen from 12 for a low energy and a wide gap. First the learned potential PET-MAD-S 1.6 quenched them from the melt at about 70 K/ps, with springs to keep hot anions from pairing. r²SCAN then aged each by keeping whichever of over 100 local disturbances lowered it, and r²SCAN+rVV10 relaxed it to zero stress. Plain r²SCAN then relaxed its atoms once more. Each site is a random hollow of a cell. The film only relaxes about the defect, and isn't melted or annealed with it. The search can move the defect by a bond or more, and to another place at each charge. Our plane-wave PAW DFT code relaxed each charge at fixed volume and spin, first in r²SCAN (500 eV) from distorted starts and from the neighbouring charges' structures, and then in HSE06 (450 eV) from the best of those, at Γ. Spin–orbit coupling and zero-point motion are left out. Charged cells have Kumagai and Oba's correction, and vertical levels that of Gake et al., both in our own code, with the film's dielectric constants from perturbation theory in r²SCAN, at Γ in one to three of its cells.", "known_error": "In our tests, mostly on vacancies, H and main-group guests in oxides and nitrides, a site's thermodynamic level in HSE06 moved by 0.05 eV in VASP at the same structures (root mean square), by 0.2 in a cell four times as large, and by 0.2 with 60% more starts, which moved a mean of six sites by 0.1. Most hardly moved, and a few by 1 eV or more. Those starts moved HSE06's vertical levels by 0.4 eV, and formation energies in both HSE06 and r²SCAN by 0.2, apart from two sites in Si₃N₄. Where we compared them, HSE06's gaps of such cells lay from about 1.5 eV under measured ones (SiO₂ and AlN) to about 1 over (Nb₂O₅), so whether a level near an edge is in a real film's gap isn't settled.", "check_against_measurements": "In HSE06, eleven vertical levels in amorphous oxides were 0.9 eV from measured absorption, photoemission and detrapping energies (root mean square), which misses our bar of 0.6, though an absorption also has the attraction that these leave out. The error in a change was 1.2 eV, against 2.1 for predicting none. HSE06's thermodynamic levels in two silicate glasses failed against redox potentials in melts: under 80% of pairs were in order, and changes were worse than predicting none. A melt compensates each charge and these cells don't, and the errors follow the defect's charge, by about 1 eV for each unit.", "definitions": "A level is the Fermi level at which two relaxed charges are equal in energy, whatever barrier lies between them. A vertical level keeps the atoms of its first charge, and has no attraction between electron and hole. Each method's edges are its own highest filled and lowest empty levels of the same cell with nothing added. They can be tail states, and they and the film's own traps can lie on the miscoordinated atoms that a fast quench leaves. U is the level at which a charge gains an electron less that at which it loses one. It is given only at sites where every carrier is on or beside the defect, so its mean needn't be the difference of the mean levels. A carrier counts as spread if under about half of it lies in a sphere of 15 atoms' volume. So small a cell can't hold a shallow, hydrogen-like state. A state with no unpaired electron is spin-restricted. Each method has its own state of each charge, which is the lowest that it found, except that one with a spread carrier has to be 0.7 eV lower to count, and one with a carrier trapped elsewhere 0.5 eV. Charges that weren't tried can be lower, as the film itself can trap further carriers. A bond is any contact within 0.45 Å of the covalent radii's sum that no third atom bridges at over 80°. Formation energies have the Fermi level at the method's own valence edge, and exchange atoms with O₂ molecules. They leave out what the glass itself gained, where undoing the defect shows a gain. An atom's spin or share is that in its Voronoi cell.", "charges_tried": ["+1", "0", "−1", "−2"], "site": "4 of 6", "place_angstrom": [9.1, 6.74, 1.09], "the_host_cells_atoms_by_number_of_bonds_in_r2scan": {"Hf": {"5": 1, "6": 12, "7": 23}, "O": {"2": 1, "3": 48, "4": 23}}, "structure_before_relaxing_made_from_the_r2scan_host": {"lattice_angstrom": [[10.731, 0.354, -0.204], [0.352, 11.184, -0.263], [-0.196, -0.263, 11.079]], "positions_angstrom": {"Hf1": [8.15, 4.39, 10.36], "Hf2": [6.52, 8.17, 0.96], "Hf3": [5.05, 9.75, 4.28], "Hf4": [5.68, 4.62, 1.51], "Hf5": [9.13, 2.59, 6.93], "Hf6": [9.93, 0.0, 9.22], "Hf7": [9.82, 0.9, 3.98], "Hf8": [9.76, 9.43, 1.29], "Hf9": [4.0, 7.22, 2.78], "Hf10": [4.37, 0.43, 7.4], "Hf11": [1.1, 4.89, 3.71], "Hf12": [6.21, 9.71, 9.57], "Hf13": [2.88, 9.16, 7.96], "Hf14": [6.88, 1.65, 9.15], "Hf15": [8.8, 4.62, 2.67], "Hf16": [0.75, 5.02, 8.54], "Hf17": [2.84, 2.95, 1.49], "Hf18": [4.22, 3.53, 9.6], "Hf19": [8.93, 1.56, 1.19], "Hf20": [5.09, 0.73, 1.25], "Hf21": [7.72, 10.66, 6.11], "Hf22": [0.79, 6.07, 0.69], "Hf23": [3.02, 6.62, 5.92], "Hf24": [1.5, 8.84, 3.81], "Hf25": [3.48, 6.77, 10.52], "Hf26": [1.32, 0.41, 6.57], "Hf27": [8.81, 7.66, 9.38], "Hf28": [3.44, 3.35, 5.3], "Hf29": [8.58, 8.11, 4.08], "Hf30": [6.67, 1.88, 3.67], "Hf31": [6.2, 4.93, 4.94], "Hf32": [9.03, 5.56, 6.01], "Hf33": [1.25, 0.03, 1.23], "Hf34": [10.7, 8.42, 6.75], "Hf35": [1.67, 1.64, 9.66], "Hf36": [5.88, 6.75, 8.15], "O37": [5.63, 9.95, 0.49], "O38": [5.1, 6.67, 1.01], "O39": [7.47, 6.11, 9.5], "O40": [10.81, 1.42, 2.28], "O41": [2.19, 3.48, 8.79], "O42": [7.95, 0.95, 5.09], "O43": [9.07, 11.05, 2.36], "O44": [10.54, 1.93, 5.62], "O45": [8.76, 2.49, 3.21], "O46": [7.03, 6.04, 6.59], "O47": [2.13, 6.72, 3.82], "O48": [0.91, 9.97, 7.49], "O49": [4.83, 2.74, 2.04], "O50": [7.5, 5.55, 1.09], "O51": [7.88, 6.13, 4.14], "O52": [3.53, 10.28, 5.97], "O53": [2.49, 0.38, 8.3], "O54": [5.38, 7.78, 9.98], "O55": [5.5, 0.1, 5.78], "O56": [1.67, 4.58, 1.75], "O57": [1.22, 2.21, 0.44], "O58": [6.34, -0.13, 8.14], "O59": [2.55, 7.16, 1.2], "O60": [5.06, 2.26, 8.2], "O61": [8.18, 8.28, 2.1], "O62": [4.12, 7.58, 7.42], "O63": [6.98, 1.55, 1.65], "O64": [10.22, 4.3, 7.11], "O65": [2.44, 3.2, 3.6], "O66": [2.91, 1.73, 6.24], "O67": [9.73, 9.28, 8.5], "O68": [1.78, 5.71, 10.11], "O69": [10.23, 11.03, 0.0], "O70": [3.05, 0.75, 1.72], "O71": [9.72, 6.76, 7.74], "O72": [7.91, 3.78, 5.74], "O73": [10.1, 5.19, 10.02], "O74": [3.5, 1.85, 10.62], "O75": [8.49, 0.78, 7.7], "O76": [9.36, 9.54, 5.64], "O77": [4.84, 5.41, 3.28], "O78": [4.58, 10.01, 8.48], "O79": [1.73, 8.3, 5.84], "O80": [1.09, 10.66, 4.57], "O81": [3.34, 9.27, 3.18], "O82": [6.86, 3.97, 3.11], "O83": [3.91, 4.5, 0.41], "O84": [5.89, 0.49, 10.49], "O85": [5.64, 8.46, 2.71], "O86": [1.08, 9.51, 1.84], "O87": [5.39, 2.95, 4.89], "O88": [10.1, 4.61, 4.29], "O89": [6.19, 3.38, 10.49], "O90": [7.15, 8.39, 8.21], "O91": [10.33, 7.99, -0.09], "O92": [2.65, 8.36, 9.71], "O93": [4.42, 7.64, 4.81], "O94": [6.98, 9.12, 4.89], "O95": [10.78, 1.75, 8.21], "O96": [1.06, -0.29, 10.27], "O97": [4.49, 5.06, 6.08], "O98": [8.91, 12.51, 9.95], "O99": [8.02, 9.16, -0.31], "O100": [4.52, 5.47, 9.13], "O101": [-0.42, 8.39, 3.39], "O102": [1.52, 6.6, 7.56], "O103": [5.43, 0.21, 3.24], "O104": [2.0, 4.79, 5.6], "O105": [8.94, 3.34, 11.97], "O106": [10.29, 6.02, 2.15], "O107": [8.04, 3.32, 8.59], "O108": [10.03, 7.14, 5.25], "O109": [9.1, 6.74, 1.09]}}, "gap_in_hse06_ev": 5.55, "gap_in_r2scan_ev": 4.42, "levels": [{"charges": "+1/0", "above_valence_edge_in_hse06_ev": 0.66, "below_conduction_edge_in_hse06_ev": 4.89, "above_valence_edge_in_r2scan_ev": 0.01}, {"charges": "0/−1", "above_valence_edge_in_hse06_ev": 2.39, "below_conduction_edge_in_hse06_ev": 3.16, "above_valence_edge_in_r2scan_ev": 1.41}, {"charges": "−1/−2", "above_valence_edge_in_hse06_ev": 1.43, "below_conduction_edge_in_hse06_ev": 4.12, "above_valence_edge_in_r2scan_ev": 0.78}, {"charges": "0/−2", "above_valence_edge_in_hse06_ev": 1.91, "below_conduction_edge_in_hse06_ev": 3.64, "above_valence_edge_in_r2scan_ev": 1.09}], "vertical_levels": [{"from_charge": "+1", "to_charge": "0", "above_valence_edge_in_hse06_ev": 2.11, "below_conduction_edge_in_hse06_ev": 3.44}, {"from_charge": "−1", "to_charge": "−2", "above_valence_edge_in_hse06_ev": 3.54, "below_conduction_edge_in_hse06_ev": 2.01}, {"from_charge": "−2", "to_charge": "−1", "above_valence_edge_in_hse06_ev": 0.13, "below_conduction_edge_in_hse06_ev": 5.42}], "u_by_charge_in_hse06_ev": {"0": 1.73, "−1": -0.96}, "states_in_hse06": [{"charge": "+1", "unpaired_electrons": 1, "carriers": "on or beside the defect", "lowest_of_the_charges_tried_at_fermi_levels": "below 0.66 eV", "formation_energy_in_hse06_ev": -0.1, "formation_energy_in_r2scan_ev": 0.33, "correction_included_in_hse06_ev": 0.17, "bonds_of_the_added_O": "O at 1.31, Hf at 2.27, Hf at 2.29 Å", "O_atoms_that_moved_over_1.2_angstrom_and_may_have_moved_the_defect": 1, "new_bonds_between_anions": ["O106–O109 at 1.31 Å"], "atoms_with_most_spin": [{"atom": "O109", "spin": 0.52}, {"atom": "O106", "spin": 0.37, "from_the_added_atom_angstrom": 1.3, "bonds": "O at 1.31, Hf at 2.31, Hf at 2.38 Å"}], "other_minima": [{"uncorrected_energy_over_this_in_hse06_ev": -0.26, "unpaired_electrons": 1, "carriers": "some trapped elsewhere in the film"}], "unpaired_electrons_tried_in_either_method": [1, 3], "starts": {"HSE06": 2, "r²SCAN": 22}, "largest_force_ev_per_angstrom": 0.036, "relaxed_positions_of_atoms_that_moved_over_0.15_angstrom": {"Hf7": [9.77, 0.62, 3.94], "Hf15": [8.68, 4.37, 2.72], "Hf22": [0.91, 6.12, 0.54], "O40": [10.74, 1.28, 2.27], "O42": [7.92, 0.78, 5.01], "O43": [8.89, 11.05, 2.16], "O44": [10.44, 1.77, 5.56], "O50": [7.49, 5.36, 1.13], "O56": [1.42, 4.57, 1.77], "O88": [10.13, 4.7, 4.11], "O101": [-0.57, 8.89, 3.56], "O106": [10.65, 6.83, 2.39], "O109": [9.87, 6.03, 1.72]}}, {"charge": "0", "unpaired_electrons": 0, "carriers": "on or beside the defect", "lowest_of_the_charges_tried_at_fermi_levels": "above 0.66 eV and below 1.91 eV", "formation_energy_in_hse06_ev": 0.56, "formation_energy_in_r2scan_ev": 0.34, "bonds_of_the_added_O": "O at 1.44, Hf at 2.17, Hf at 2.18 Å", "O_atoms_that_moved_over_1.2_angstrom_and_may_have_moved_the_defect": 1, "new_bonds_between_anions": ["O106–O109 at 1.44 Å"], "unpaired_electrons_tried_in_either_method": [0, 2], "starts": {"HSE06": 3, "r²SCAN": 30}, "largest_force_ev_per_angstrom": 0.015, "relaxed_positions_of_atoms_that_moved_over_0.15_angstrom": {"Hf7": [9.77, 0.58, 3.92], "Hf15": [8.73, 4.44, 2.67], "O40": [10.76, 1.24, 2.26], "O42": [7.91, 0.76, 4.98], "O43": [8.86, 11.07, 2.11], "O44": [10.43, 1.71, 5.57], "O50": [7.47, 5.37, 1.1], "O56": [1.46, 4.5, 1.74], "O63": [6.92, 1.7, 1.62], "O76": [9.27, 9.48, 5.78], "O80": [1.24, 10.64, 4.46], "O86": [1.06, 9.37, 1.77], "O88": [10.14, 4.7, 4.13], "O101": [-0.61, 9.04, 3.59], "O106": [10.82, 6.86, 2.45], "O109": [9.86, 6.06, 1.73]}}, {"charge": "−1", "unpaired_electrons": 1, "carriers": "on or beside the defect", "formation_energy_in_hse06_ev": 2.95, "formation_energy_in_r2scan_ev": 1.75, "correction_included_in_hse06_ev": 0.0, "bonds_of_the_added_O": "Hf at 2.10, Hf at 2.10 Å", "O_atoms_that_moved_over_1.2_angstrom_and_may_have_moved_the_defect": 2, "atoms_with_most_spin": [{"atom": "O109", "spin": 0.69}, {"atom": "O106", "spin": 0.25, "from_the_added_atom_angstrom": 2.1, "bonds": "Hf at 2.11, Hf at 2.18, Hf at 2.20 Å"}], "other_minima": [{"uncorrected_energy_over_this_in_hse06_ev": 0.08, "unpaired_electrons": 1}], "unpaired_electrons_tried_in_either_method": [1], "starts": {"HSE06": 3, "r²SCAN": 30}, "largest_force_ev_per_angstrom": 0.035, "relaxed_positions_of_atoms_that_moved_over_0.15_angstrom": {"Hf7": [9.79, 0.5, 3.9], "Hf9": [4.16, 7.21, 2.84], "Hf11": [1.2, 5.02, 3.72], "Hf13": [2.81, 9.25, 8.32], "Hf15": [8.76, 4.41, 2.66], "Hf24": [1.45, 8.56, 3.59], "Hf26": [1.46, 0.19, 6.31], "O40": [10.76, 1.2, 2.24], "O42": [7.92, 0.73, 4.96], "O43": [8.85, 11.04, 2.06], "O44": [10.47, 1.59, 5.62], "O45": [8.8, 2.33, 3.21], "O47": [2.51, 6.62, 3.94], "O50": [7.46, 5.29, 1.08], "O53": [2.42, 0.47, 8.17], "O56": [1.48, 4.51, 1.74], "O57": [1.18, 2.07, 0.42], "O59": [2.71, 7.07, 1.31], "O62": [4.08, 7.7, 7.56], "O63": [6.91, 1.71, 1.64], "O65": [2.52, 3.33, 3.59], "O66": [2.92, 1.67, 6.08], "O78": [4.49, 10.17, 8.66], "O79": [1.62, 8.2, 5.64], "O80": [1.27, 10.54, 4.32], "O86": [1.07, 9.36, 1.7], "O88": [10.15, 4.72, 4.13], "O92": [2.69, 8.37, 9.99], "O93": [4.59, 7.69, 4.92], "O95": [10.62, 1.85, 8.41], "O96": [1.14, -0.4, 10.14], "O98": [8.8, 12.35, 9.92], "O101": [-0.64, 9.07, 3.57], "O106": [11.17, 7.17, 2.52], "O109": [9.81, 5.86, 1.56]}}, {"charge": "−2", "unpaired_electrons": 0, "lowest_of_the_charges_tried_at_fermi_levels": "above 1.91 eV", "formation_energy_in_hse06_ev": 4.38, "formation_energy_in_r2scan_ev": 2.53, "correction_included_in_hse06_ev": 0.08, "bonds_of_the_added_O": "Hf at 2.10, Hf at 2.16, Hf at 2.21, Hf at 2.77 Å", "O_atoms_that_moved_over_1.2_angstrom_and_may_have_moved_the_defect": 2, "unpaired_electrons_tried_in_either_method": [0], "starts": {"HSE06": 3, "r²SCAN": 16}, "largest_force_ev_per_angstrom": 0.01, "relaxed_positions_of_atoms_that_moved_over_0.15_angstrom": {"Hf1": [8.39, 4.55, 10.49], "Hf7": [9.76, 0.49, 3.91], "Hf9": [4.19, 7.21, 2.8], "Hf11": [1.16, 5.08, 3.7], "Hf13": [2.85, 9.25, 8.19], "Hf14": [6.71, 1.84, 9.3], "Hf15": [8.76, 4.35, 2.48], "Hf18": [4.09, 3.61, 9.62], "Hf19": [8.8, 1.3, 1.12], "Hf24": [1.47, 8.53, 3.53], "Hf26": [1.46, 0.2, 6.27], "O40": [10.68, 1.18, 2.2], "O42": [7.89, 0.68, 4.95], "O43": [8.82, 10.91, 2.08], "O44": [10.46, 1.6, 5.62], "O45": [8.75, 2.26, 3.18], "O47": [2.53, 6.62, 3.91], "O48": [0.99, 9.96, 7.35], "O50": [7.39, 5.33, 1.1], "O53": [2.41, 0.49, 8.16], "O56": [1.48, 4.55, 1.77], "O58": [6.31, 0.03, 8.21], "O59": [2.73, 7.14, 1.29], "O61": [8.32, 8.1, 2.05], "O62": [4.12, 7.71, 7.5], "O64": [10.32, 4.32, 6.96], "O65": [2.47, 3.35, 3.59], "O66": [2.94, 1.68, 6.06], "O69": [10.31, 10.93, -0.11], "O73": [10.19, 5.21, 9.74], "O74": [3.34, 1.98, 10.61], "O75": [8.6, 0.69, 7.54], "O76": [9.27, 9.45, 5.74], "O78": [4.53, 10.16, 8.59], "O79": [1.64, 8.21, 5.59], "O80": [1.27, 10.57, 4.28], "O84": [5.65, 0.57, 10.54], "O86": [1.11, 9.37, 1.68], "O88": [10.1, 4.73, 3.98], "O89": [5.99, 3.38, 10.5], "O91": [10.33, 8.0, -0.29], "O92": [2.7, 8.43, 9.91], "O93": [4.62, 7.67, 4.89], "O95": [10.56, 1.91, 8.47], "O96": [1.1, -0.34, 10.14], "O98": [8.61, 12.06, 9.87], "O101": [-0.61, 9.05, 3.59], "O102": [1.59, 6.8, 7.61], "O105": [8.7, 2.99, 11.79], "O106": [9.75, 5.53, 1.07], "O107": [8.11, 3.27, 8.75], "O109": [11.16, 7.23, 2.43]}}]}